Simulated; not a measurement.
{"formula": "SrMgIn3", "space_group": "I-4m2", "property": "vacancy", "of": {"defect": "Sr vacancy", "charge": 0}, "method": {"name": "r²SCAN supercell, relaxed in a fixed cell", "program": "dft", "known_error": "In 25 pure metals the vacancy's energy was 0.3 eV from the measured one on average and up to 1.1 eV off; no alloy or metallic compound was checked, and of magnetic compounds only two oxides, whose O vacancies were 0.3 and 0.9 eV too high."}, "notes": ["It is in a supercell of 50 atoms that repeats every 10.5 Å.", "Its cell was run without spin, so no moment was looked for.", "In the compound the chemical potential of Sr is at most its element's, and wherever it is lower, the vacancy costs less by as much."], "caution": "The crystal's structure or ground state is in some doubt; see the notes after the results.", "values": {"formation_energy_with_its_atom_put_in_its_element_eV": 2.63, "the_same_with_no_atom_moved_eV": 2.67, "element_as": "fcc Sr (space group Fm-3m, ferromagnetic in r²SCAN, unlike the real metal; the moments lower that metal by about 8 meV per Sr atom)", "change_of_net_moment_muB": null}, "structure": {"cell": {"a": 4.697, "c": 12.68}, "sites": [["Sr", "2a", 0, 0, 0], ["Mg", "2c", 0, 0.5, 0.25], ["In", "2d", 0, 0.5, 0.75], ["In", "4e", 0, 0, 0.389]], "relaxed_in": "r²SCAN", "starting_structure": "a calculated one from the Materials Project"}, "ground_state": {"method": "r²SCAN", "program": "dft", "energy_above_hull_meV_per_atom": 0, "magnetic_order": "none"}, "notes_on_the_results": {"notes": ["Relaxing moves the nearest atoms: 12 In by 0.03 Å inwards on average; 4 Mg by 0.03 Å inwards.", "A learned potential (PET-OMat) gave DFT its first guess, and found no other low minimum by pushing the atoms around this vacancy.", "The remaining notes are on the crystal's structure and ground state.", "Learned potentials relaxed some other structures of this formula and put them higher, and DFT didn't calculate them, so one may still be lower."]}, "run_times": {"this_property": ["The learned potential PET-OMat, relaxations of a supercell with a vacancy (49 atoms, 1 defect position): 31 s on 16 vCPUs (AMD EPYC).", "r²SCAN relaxation in a fixed cell, 2 runs (12 k-points, 4 steps): 43 s (50 atoms) and 46 s (49 atoms) on 16 vCPUs (AMD EPYC).", "r²SCAN single point, 3 runs: from 19 s (5 atoms, 1,200 k-points) to 4.3 min (49 atoms, 120 k-points) on 16 vCPUs (AMD EPYC), summing to 5.2 min.", "r²SCAN single point (5 atoms, 120 k-points): 10 s on 4 vCPUs (AMD EPYC).", "Together these used 1.9 vCPU-hours.", "Its runs, timed or not, include those on the perfect crystal, but not any shared ones behind its element's energy."]}}